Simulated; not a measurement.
{"formula": "Y3Mg3ZnGa2", "space_group": "P-62m", "property": "Bader charges", "method": {"name": "r²SCAN, with Bader's analysis of the density", "program": "our DFT code", "known_error": "In our tests on over 100 crystals, our DFT code's and VASP's mean charges of an element differed by 0.01 e in the median, and by about 0.3 e at most, in perchlorates, where our DFT code's match a calculation with all the electrons."}, "notes": ["A Bader charge is not an oxidation state: in a salt it's usually smaller, and in an alloy it also counts how the atoms share the space.", "Our own script averages the atoms' charges, and gives any maximum of the density on a bond between two like atoms of a non-metal or metalloid to those atoms.", "Electrons between the atoms, as in an electride, count as an atom's unless the density has a maximum there."], "values": {"mean_charges_e": {"Y": 1.51, "Mg": 1.32, "Zn": -3.09, "Ga": -2.7}, "mean_basin_volumes_Å3": {"Y": 18.3, "Mg": 8.5, "Zn": 43.3, "Ga": 39.2}}, "structure": {"cell": {"a": 7.308, "c": 4.369}, "sites": [["Y", "3f", 0.4233, 0, 0], ["Mg", "3g", 0.757, 0, 0.5], ["Zn", "1a", 0, 0, 0], ["Ga", "2d", "1/3", "2/3", 0.5]], "relaxed_in": "r²SCAN", "starting_structure": "a calculated one from the Open Quantum Materials Database"}, "ground_state": {"method": "r²SCAN", "program": "our DFT code", "energy_above_hull_meV_per_atom": 0, "magnetic_order": "none"}, "run_times": {"this_property": ["Our DFT code, r²SCAN single point with Bader charges (9 atoms, 588 k-points): 33 s on 4 vCPUs (AMD EPYC)."]}}